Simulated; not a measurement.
{"step": "Si–H → bare Si + H in a nearby bond, in a cell of charge +1", "site": "a dangling bond on Si, backed by two Ge and one O", "place": "0.4 Å into the Si₀.₇₅Ge₀.₂₅ from interface 4, the lower (001) face of Si₀.₇₅Ge₀.₂₅ under SiO₂", "stack": "HfO₂/SiO₂ on Si₀.₇₅Ge₀.₂₅(001)", "series": ["H that leaves one passivated site, to end in a nearby bond (at H114, a dangling bond on Si, backed by two Ge and one O) in a stack of HfO₂/SiO₂ on Si₀.₇₅Ge₀.₂₅(001), by the charge", "the step X–H → bare X + H in a nearby bond, in a cell of charge +1 (X is the site's own atom), at the dangling bonds in a stack of HfO₂/SiO₂ on Si₀.₇₅Ge₀.₂₅(001)", "X–H → bare X + H in a nearby bond, in a cell of charge +1 (X is the site's own atom), at the dangling bond that H114 leaves in a stack of HfO₂/SiO₂ on Si(001), and in stacks of the same bonding, by the channel's share of Ge"], "model": "The clean cell has 289 atoms and is 10.9 × 10.9 Å in the plane. It repeats 16 Å of Si₀.₇₅Ge₀.₂₅, 6 Å of amorphous SiO₂, 10 Å of amorphous HfO₂ and 6 Å of amorphous SiO₂, with no vacuum. The cell is a periodic stack of 16 Å of Si₀.₇₅Ge₀.₂₅(001), at Si's r²SCAN lattice in the plane, and 10 Å of amorphous HfO₂, of about 9.5 g/cm³, with 6 Å of amorphous SiO₂ between them on each side. The alloy is ordered, and its outermost plane on each face is all Si. The channel's two faces have 24 Si–O and 4 Si–H bonds, and 2 Si–Si between their own atoms. The film has just enough oxygen to close every shell. The learned potentials NEP89 and PET-MAD melted the film and cooled it over about 160 ps, with restraints that kept the faces' chosen bonds, the layers and a small dipole, and kept it from crystallising. It was chosen from several such quenches for a clean gap and a weak field in the channel, in r²SCAN, as HfO₂/SiO₂ on Si(001), whose elements were then changed. r²SCAN made and undid 12 defects in it, to let it settle, and relaxed its atoms and its period. A real interface has many local structures, and this is only one model.", "method": "Plane-wave PAW DFT in our DFT code, with waves that fade out about a cutoff of 510 eV and end at 561, the one k-point (¼, ¼, ¼) and 0.01 eV of Gaussian smearing. A model of springs sketched routes for this step, with its possible partners and the sides from which they meet. A learned potential followed those, and proposed 4 routes. The meta-GGA r²SCAN took a single point at each one's top, and relaxed the ends of each, with all atoms free in a fixed lattice. It ran a climbing-image nudged elastic band of five inner images on 3 of them, and the one with about the lowest top is given, with a preference for the named bonds and for low ends. The screened hybrid HSE06 then relaxed that route's ends and band again. The values in the double range-separated hybrid HISS are single points on HSE06's structures. A charge's periodic images are removed by this study's own solution of Komsa and Pasquarello's model for layered dielectrics. A band edge is the bulk's in the same functional, lined up by the potential in its layer. Every functional's start, top and end were solved with a search for lower electronic states. This is one step at one site of one model, and another mechanism can be lower. The energies have no vibrations, tunnelling or temperature.", "known_errors": "Against 10 measured activation energies of H₂'s reaction with dangling bonds and of the H's loss, with zero-point terms, HSE06 was 0.35 eV off on average (16% of their size). That missed our marks, but beat predicting no change between like cases. The others' mean misses were: HISS 0.36 eV (17%), r²SCAN 0.39 eV (18%). At the Si and Ge of a channel, its barriers counted from H₂ in the gas were on average 0.33 eV too low (21%), and its energies to free an H atom 0.48 eV too high (18%). Some of the measured barriers count from H₂ dissolved in the oxide, which could move that first error by 0.1 eV (6%) either way. Those are all in Si, SiGe, SiC or SiO₂, and no other material's, passivant's or step's energy was checked. This stack's HSE06 barrier for holes from amorphous HfO₂ into amorphous SiO₂, as a mean over its interfaces, is 0.54 eV (53%) under the median of 2 laboratories' measurements. In 162 cases drawn at random, a wider search from another seed found a top over 0.1 eV lower in r²SCAN for 11, by up to 1.05 eV (65% of its barrier). In 124 cases, VASP's r²SCAN barrier on the same structures differed by 0.01 eV on average (0.9%).", "notes": ["In r²SCAN H290 ends on Si1 alone, and not midway in a bond.", "The two paths differ in whether Ge10–H290 changes, so some of the functionals' spread may come from that.", "In HSE06, HISS and r²SCAN the start has a hole in the stack's own bands, or on atoms further from the site. Its energy then may depend on this thin cell, so no barrier or reaction energy uses it."], "conventions": "The reaction energy is the end's less the start's. Each is this route's own local minimum, with the reactants or the products side by side, and their lowest form can lie well under it. Atoms keep their numbers in the clean stack, but for added ones and the site's own H, which follow those, and z runs across the layers. Each near atom is given in one periodic image, so a bond may cross the cell's edge. An IAO charge is an atom's charge in our DFT code's intrinsic atomic orbitals. This thin cell's gap is wider than the bulk's, so it can hold a carrier on atoms that it would leave in a thick layer.", "bonds_in_HSE06": {"broken": ["Si1–Ge10", "Si4–H290"], "formed": ["Si1–H290", "Ge10–H290"]}, "reverse_barrier_eV": {"HSE06": 1.0, "HISS": 1.13, "r²SCAN": 1.08}, "eV over the neutral passivated site alone and a hole at the valence edge of Si₀.₇₅Ge₀.₂₅": {"top": {"HSE06": 2.9, "HISS": 2.95, "r²SCAN": 3.01}, "end": {"HSE06": 1.9, "HISS": 1.82, "r²SCAN": 1.92}}, "paths": {"HSE06": {"distance_along_it_angstrom": [0.0, 0.87, 1.64, 2.09, 3.05, 3.88, 4.51], "uncorrected_energy_eV": [0.0, 0.37, 1.85, 1.95, 2.67, 1.79, 1.67], "lengths_angstrom": {"Si1–Ge10": [2.43, 2.45, 2.43, 2.42, 2.59, 2.99, 3.1], "Si1–H290": [4.29, 3.55, 3.12, 2.94, 2.16, 1.58, 1.56], "Si4–H290": [1.48, 1.48, 1.49, 1.57, 2.03, 2.77, 3.01], "Ge10–H290": [3.27, 2.78, 2.16, 1.82, 1.62, 1.82, 1.9]}}, "r²SCAN": {"distance_along_it_angstrom": [0.0, 1.04, 2.11, 3.27, 4.06, 4.89, 5.58], "uncorrected_energy_eV": [0.0, 1.19, 1.81, 2.78, 1.95, 1.77, 1.74], "lengths_angstrom": {"Si1–Ge10": [2.43, 2.46, 2.42, 2.6, 2.97, 3.18, 3.27], "Si1–H290": [4.3, 3.29, 2.96, 2.17, 1.59, 1.51, 1.48], "Si4–H290": [1.48, 1.46, 1.65, 2.04, 2.74, 3.03, 3.1], "Ge10–H290": [3.27, 2.43, 1.68, 1.63, 1.82, 2.23, 2.6]}}}, "hydrogen's_vibrations_in_r²SCAN": {"moving_atoms_with_all_others_held": ["H290"], "harmonic_modes_per_cm": {"start": [633, 732, 2161], "top": ["851i", 697, 1628], "end": [700, 795, 2132]}, "zero_point_energy_to_add_eV": {"barrier": {"H": -0.074, "D": -0.053}, "reverse_barrier": {"H": -0.081, "D": -0.057}, "reaction_energy": {"H": 0.006, "D": 0.004}}}, "rates": {"about": "Estimates as (kT/h) exp(−barrier/kT), with any zero-point term above, and with no entropy or tunnelling. They are for atoms that already lie as at that end, so the supply of a reactant isn't in them. A barrier under 0.15 eV has none, nor has a path with no top between its ends, or an end that is held or that lies over a dip. The isotope ratio is from the harmonic partition functions of the modes above. An error of 0.1 eV is a factor of 18 at 125 °C, and of 6 at 400 °C.", "reverse at 125 °C": {"log10_per_second": {"HSE06": 1.3, "HISS": -0.4, "r²SCAN": 0.3}, "spread_in_decades": 1.7, "rate_over_that_with_D_for_every_moving_H": 2.1}, "reverse at 400 °C": {"log10_per_second": {"HSE06": 6.3, "HISS": 5.3, "r²SCAN": 5.7}, "spread_in_decades": 1.0, "rate_over_that_with_D_for_every_moving_H": 1.7}}, "electrons_in_HSE06": {"gap of Si₀.₇₅Ge₀.₂₅, eV": 0.91, "start": {"iao_charges": {"H290": -0.1, "Si4": 0.75, "Si1": 1.11, "Ge10": -0.2}, "hirshfeld_spins": {"Si27": 0.02, "Ge17": 0.02, "Ge23": 0.02, "Si29": 0.02}}, "top": {"iao_charges": {"H290": 0.05, "Si4": 0.63, "Si1": 1.15, "Ge10": -0.09}, "hirshfeld_spins": {"Si4": 0.55, "Ge10": 0.09, "Ge15": 0.09}, "localised orbitals over the valence edge of Si₀.₇₅Ge₀.₂₅": [{"eV": 0.56, "spin": "down", "filling": 0.0, "largest_shares": {"Si4": 0.4, "Ge10": 0.1, "Ge15": 0.08}}]}, "end": {"iao_charges": {"H290": -0.15, "Si4": 0.62, "Si1": 1.24, "Ge10": 0.11}, "hirshfeld_spins": {"Si4": 0.56, "Ge10": 0.1}, "localised orbitals over the valence edge of Si₀.₇₅Ge₀.₂₅": [{"eV": 0.41, "spin": "down", "filling": 0.0, "largest_shares": {"Si4": 0.33, "Ge10": 0.18}}]}}, "ends_in_HSE06": {"start": [{"atom": "H290", "bonds_angstrom": {"Si4": 1.484}}, {"atom": "Si4", "bonds_angstrom": {"H290": 1.484, "O110": 1.627, "Ge10": 2.363, "Ge15": 2.37}, "bond_angles_degrees": [103.2, 104.8, 109.7, 111.1, 112.6, 114.5]}, {"atom": "Si1", "bonds_angstrom": {"O109": 1.623, "O111": 1.647, "Ge9": 2.337, "Ge10": 2.426}, "bond_angles_degrees": [96.2, 104.7, 107.9, 108.2, 108.7, 129.7]}, {"atom": "Ge10", "bonds_angstrom": {"Si4": 2.363, "Si19": 2.399, "Si18": 2.408, "Si1": 2.426}, "bond_angles_degrees": [102.6, 102.6, 108.8, 110.4, 115.7, 116.7]}], "end": [{"atom": "H290", "bonds_angstrom": {"Si1": 1.558, "Ge10": 1.9}, "bond_angles_degrees": [126.8]}, {"atom": "Si4", "bonds_angstrom": {"O110": 1.624, "Ge10": 2.353, "Ge15": 2.366}, "bond_angles_degrees": [101.1, 102.0, 107.7]}, {"atom": "Si1", "bonds_angstrom": {"H290": 1.558, "O109": 1.613, "O111": 1.62, "Ge9": 2.31}, "bond_angles_degrees": [101.0, 106.9, 107.9, 113.1, 113.6, 114.2]}, {"atom": "Ge10", "bonds_angstrom": {"H290": 1.9, "Si4": 2.353, "Si18": 2.37, "Si19": 2.386}, "bond_angles_degrees": [89.3, 93.9, 108.6, 118.9, 119.7, 119.8]}]}, "near_atoms_in_HSE06_angstrom": {"start": {"H290": [1.89, -0.99, -1.09], "Ge10": [0.0, -0.02, 1.39], "Si4": [1.24, -1.57, 0.11], "Si1": [-1.24, 1.67, 0.16], "O110": [0.12, -2.66, -0.34], "O109": [0.01, 2.69, -0.04], "O111": [-2.03, 1.56, -1.28], "Si18": [1.47, 1.3, 2.77], "Si19": [-1.32, -1.44, 2.81], "Si2": [1.22, 3.78, 0.06], "O152": [2.3, 1.87, -2.66], "Si3": [-0.83, -3.9, 0.11], "O194": [-0.41, 2.83, -2.82], "Si243": [-1.94, 2.25, -2.74], "Si11": [-2.58, -2.82, 1.33], "Ge9": [-2.77, 2.68, 1.61], "Ge15": [2.76, -2.78, 1.47], "O115": [4.21, 1.07, -1.11], "Si185": [3.91, 1.54, -2.63], "Ge26": [0.1, 2.66, 4.19], "Si28": [0.08, -2.76, 4.2], "Si29": [2.78, -0.03, 4.21], "Ge17": [-1.28, 4.14, 2.82], "Si20": [1.5, -4.16, 2.94], "O199": [4.37, 0.36, -3.63], "H116": [-4.07, 3.94, -0.98], "Si6": [-4.58, 3.49, 0.32]}, "top, those over 0.1 Å from the start": {"H290": [0.0, 0.0, 0.0], "Ge10": [-0.02, 0.0, 1.62], "O110": [0.07, -2.6, -0.24], "Si18": [1.55, 1.38, 2.82], "Si19": [-1.4, -1.54, 2.84]}, "end, those over 0.1 Å from the start": {"H290": [-0.92, 0.3, 0.37], "Ge10": [0.29, -0.27, 1.72], "Si4": [1.34, -1.66, 0.14], "Si1": [-1.35, 1.76, 0.06], "O109": [0.08, 2.49, -0.02], "O111": [-2.16, 1.73, -1.34], "Si18": [1.56, 1.37, 2.88], "Si19": [-1.34, -1.54, 2.9], "Si243": [-1.98, 2.34, -2.84], "Ge15": [2.83, -2.88, 1.53]}}, "other_routes_in_r²SCAN": ["Its top lies 0.00 eV over the given one's.", "Its top lies 0.06 eV over the given one's."], "run_times": ["r²SCAN relaxation in our DFT code (289 atoms): 197 s on 16 vCPUs (AMD EPYC).", "r²SCAN single point with a search for lower states in our DFT code, 4 runs (289 atoms): 242 to 670 s each on 32 vCPUs (AMD EPYC, Intel Xeon).", "sketches of the reaction's routes from a model of springs: 3 s on 2 vCPUs (AMD EPYC).", "searches for saddles and their ends with a learned potential, and not DFT (289 atoms): 32 s on one shared H100.", "r²SCAN single point in our DFT code, 4 runs (289 atoms): 93 to 121 s each on 32 vCPUs (AMD EPYC).", "r²SCAN relaxation of a reaction's end in our DFT code, 8 runs (289 atoms): 150 to 499 s each on 32 vCPUs (AMD EPYC 9755, Intel Xeon).", "r²SCAN elastic band in our DFT code, 3 runs (289 atoms): 3,718 to 8,265 s each on 32 vCPUs (Intel Xeon).", "HSE06 relaxation in our DFT code (289 atoms): 642 s on 32 vCPUs (AMD EPYC).", "HSE06 single point with a search for lower states in our DFT code (289 atoms): 87 s on one H200.", "HSE06 relaxation of a reaction's end in our DFT code, 2 runs (289 atoms): 1,769 to 2,554 s each on 32 vCPUs (Intel Xeon).", "HSE06 elastic band in our DFT code (289 atoms): 520 s on one H100.", "HSE06 single point with a search for lower states in our DFT code, 3 runs (289 atoms): 70 to 92 s each on one H100.", "HISS single point with a search for lower states in our DFT code, 4 runs (289 atoms): 87 to 109 s each on one H100.", "r²SCAN displacements of hydrogen in our DFT code, 3 runs (289 atoms): 423 to 799 s each on 32 vCPUs (Intel Xeon)."]}